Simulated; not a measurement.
{"formula": "C6H6Br2Cl2CuN4", "space_group": "C2/c", "property": "effective masses", "method": {"name": "r²SCAN+rVV10 without spin–orbit coupling or phonons, as the bare bands' conductivity masses, averaged over each edge's carriers at 300 K", "program": "The DFT code and BoltzTraP2 26.3.1"}, "notes": ["A carrier's mass is the harmonic mean over directions.", "The distance to the next band is the least at one k-point, among the states within 0.1 eV of the edge.", "The masses are averaged over magnetic domains.", "The moments are held in their order, which a real crystal may have lost at 300 K. Another order, even of nearly the same energy, can halve or double a heavy mass.", "Values are capped at 50 mₑ. A heavier mass is only rough, and the interpolation's noise can make it far too light.", "The remaining notes are on the crystal's structure and ground state.", "r²SCAN binds monovalent Cu in halides too weakly against divalent Cu and the metal, by 0.3 to 0.5 eV for each Cu atom in our tests against measurement. So it makes the real CuCl, CuBr and CuI unstable, and halides with less Cu too stable.", "Without a U, the gap in r²SCAN+rVV10 of a compound with moments on an open d shell can be several times too narrow.", "r²SCAN+rVV10 can choose the wrong magnetic order, or give one to a crystal that really has none."], "caution": "Some of these results are doubtful; see the notes after them.", "values": {"electron_mass_mₑ": "over 50", "electron_masses_by_direction_mₑ": {"along b": "over 50", "along a": "over 50", "along c": "over 50"}, "electron_density_of_states_mass_mₑ": 16, "effective_density_of_conduction_states_at_300_K_per_cm3": 1.6e+21, "distance_to_the_next_conduction_band_of_its_spin_eV": 0.0, "hole_mass_mₑ": 5.6, "hole_masses_by_direction_mₑ": {"along a": 2.2, "along b": 15, "along c": 35}, "hole_density_of_states_mass_mₑ": 7.8, "effective_density_of_valence_states_at_300_K_per_cm3": 5.5e+20, "distance_to_the_next_valence_band_of_its_spin_eV": 0.0}, "structure": {"cell": {"a": 8.092, "b": 12.46, "c": 11.583, "beta": 90.01}, "sites": [["Cu", "4e", 0, 0.1349, 0.25], ["C", "8f", 0.0223, 0.2605, 0.0409], ["C", "8f", 0.1061, 0.1744, 0.5973], ["C", "8f", 0.1135, 0.1157, 0.498], ["N", "8f", 0.0202, 0.2661, 0.5706], ["N", "8f", 0.0328, 0.1708, 0.4115], ["H", "8f", 0.0105, 0.3273, 0.8751], ["H", "8f", 0.1544, 0.1594, 0.6824], ["H", "8f", 0.1711, 0.0392, 0.4827], ["Br", "8f", 0.223, 0.4312, 0.7763], ["Cl", "8f", 0.1228, 0.3598, 0.1116]], "relaxed_in": "r²SCAN+rVV10", "starting_structure": "a measured one from the Crystallography Open Database"}, "ground_state": {"method": "r²SCAN+rVV10", "program": "dft", "energy_above_hull_meV_per_atom": 232, "magnetic_order": "antiferromagnetic"}, "notes_on_the_results": {"notes": ["Electrons: 59 mₑ along b, 120 along a and 210 along c, with a harmonic mean of 99. Their density-of-states mass, with all bands and valleys, is 15.7 mₑ. At the edge's own wavevector, the next band of its spin lies 0.03 eV higher. Among the states within 0.1 eV of the edge, that vertical distance falls to zero.", "The gap of these bands, 1.20 eV, is well under HSE06's, 2.67, but HSE06 can overstate the gaps of such compounds, so either may be the nearer.", "The magnetic cell is twice as large as the crystal's primitive cell. That folds the bands, so the next band can be the same one, brought from another wavevector.", "The remaining notes are on the crystal's structure and ground state.", "Its volume ends 7% smaller than in the measured structure from which it began. The calculation leaves out thermal and zero-point expansion."], "on_the_method": {"known_error": "We have no test on magnets or on crystals of molecules or on bands as narrow as its electrons' and holes', whose masses depend strongly on the functional, and whose real carriers often hop as small polarons."}}, "run_times": {"this_property": ["r²SCAN+rVV10 single point with band energies, 8 runs (84 atoms, 48 k-points, spin-polarised): from 61 s (bands at 1 k-point) to 9.0 min (bands at 227 k-points) on 16 vCPUs, summing to 38 min.", "BoltzTraP2, band interpolation and Boltzmann transport (84 atoms, 20 bands, 229 irreducible k-points): 4 s on 4 vCPUs (Intel Xeon).", "Together these used 10 vCPU-hours."]}}